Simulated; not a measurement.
{"formula": "Sc9InAl2", "space_group": "P4/mmm", "property": "magnetic ground state among collinear orders", "method": {"name": "r²SCAN", "program": "dft", "known_error": "On metals with no moment on V to Ni or in an f shell in our tests, it told rightly whether a magnet has a net moment or is an antiferromagnet in 4 of 7, gave moments to 7 of 18 that have no magnetic order, and made weak magnets' moments several times too large. Its competing phases and elements may have used any of our builds. Put on one zero, their energies agreed within 0.13 meV per atom in nine of ten, but about one magnetic run in fifty ended in another state."}, "notes": ["The moments are spins alone, and a site's is that within a sphere whose radius is about 0.4 of its atom's shortest bond.", "A label such as Sc1 counts that element's sites, in the structure's order.", "The polarisation is averaged over about 0.1 eV.", "r²SCAN can give a metal moments that are too large, or that the real one lacks, and can choose the wrong order."], "caution": "Some of these results are doubtful; see the notes after them.", "values": {"magnetic_order": "ferromagnetic", "kind_of_order_is_decided_in_this_method": true, "net_moment_μB_per_formula_unit": 5.4, "magnetisation_T": 0.23, "site_moments_μB": {"Sc1": 0.42, "Sc2": 0.42, "Sc3": 0.46, "Sc4": 0.45, "In": -0.07, "Al": -0.06}, "spin_polarisation_at_fermi_level_percent": 60, "list_of_orders": [{"order": "parallel spins", "energy_meV_per_magnetic_atom": 0}, {"order": "spins opposed in all of the Sc3–Sc3 pairs at 4.43 Å and none of the Sc1–Sc1 pairs at 4.47 Å (0.5 μB on only 5/9 of the Sc)", "energy_meV_per_magnetic_atom": 10.6}, {"order": "spins opposed in all of the Sc1–Sc1 pairs at 4.47 Å (0.2 μB on only 1/9 of the Sc)", "energy_meV_per_magnetic_atom": 38}]}, "structure": {"cell": {"a": 4.47, "c": 13.406}, "sites": [["Sc", "1a", 0, 0, 0], ["Sc", "2e", 0, 0.5, 0.5], ["Sc", "2g", 0, 0, 0.3347], ["Sc", "4i", 0, 0.5, 0.1711], ["In", "1c", 0.5, 0.5, 0], ["Al", "2h", 0.5, 0.5, 0.3349]], "relaxed_in": "r²SCAN", "starting_structure": "a calculated one from the Alexandria database"}, "ground_state": {"method": "r²SCAN", "program": "dft", "energy_above_hull_meV_per_atom": 30}, "notes_on_the_results": {"notes": ["By their coarse meshes of k-points, the list's energies can be several meV off.", "This is the lowest state found from 20 collinear starts. The list's distances and energies, per Sc, are from rougher runs with fewer k-points, on the structure relaxed from parallel spins. The list leaves out the state without moments, which lies at +39."]}}